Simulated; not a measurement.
{"formula": "Sr4ZrTi3O12", "space_group": "P4/mmm", "property": "surface energy and band edges", "of": {"face": "(0 0 1)", "terminations": ["SrO, with TiO2 at 1.93 Å, SrO at 3.86 Å, TiO2 at 5.80 Å, SrO at 7.71 Å and ZrO2 at 9.84 Å beneath it as cut", "TiO2, with SrO at 1.91 Å and ZrO2 at 4.04 Å beneath it as cut"]}, "method": {"name": "r²SCAN on a slab, with HSE06 for the band edges that are marked so", "program": "dft", "known_error": "In our tests on ten faces, ionisation energies were on average 0.4 eV off in HSE06 and 0.8 in r²SCAN, and up to 1.1 and 1.7 too low (MgO), and seven faces' affinities 0.3 and 0.4 eV off on average, and up to 0.9 and 1.2; the surface energy is untested."}, "notes": ["The band edges are the crystal's own, and leave out the face's states in the gap, which either side may hold.", "The cut breaks 25.2 Sr–O (2.78 Å) and 6.3 Ti–O (1.94 Å) bonds per nm², for the two new faces together.", "The slab's two sides differ, so its energy and stress are their means, and any pair of numbers is in the order of the terminations.", "The slab is bare and stoichiometric. A learned potential (PET-OMat) chose its cut and starting positions, from which r²SCAN relaxed it, with its middle held. A reconstruction may have been missed.", "The remaining notes are on the crystal's structure and ground state.", "The gap in r²SCAN is typically 20 to 30% too narrow, by our tests."], "caution": "Some of these results are doubtful; see the notes after them.", "values": {"mean_surface_energy_J_per_m2": 1.23, "ionisation_energy_eV": [3.79, 6.37], "electron_affinity_eV": [1.56, 4.14], "ionisation_energy_hse06_eV": [4.48, 6.98], "electron_affinity_hse06_eV": [1.16, 3.67], "filled_surface_states_above_valence_top_eV": 0.66, "empty_surface_states_below_conduction_bottom_eV": 0.26, "mean_tensile_surface_stress_averaged_over_directions_N_per_m": 1.7, "outer_atoms_move_out_from_slab_middle_A": [{"O": 0.01, "Sr": -0.22}, {"Ti": -0.1, "O": -0.03}]}, "structure": {"cell": {"a": 3.984, "c": 15.821}, "sites": [["Sr", "2g", 0, 0, 0.1355], ["Sr", "2g", 0, 0, 0.3783], ["Zr", "1c", 0.5, 0.5, 0], ["Ti", "1d", 0.5, 0.5, 0.5], ["Ti", "2h", 0.5, 0.5, 0.2552], ["O", "2e", 0, 0.5, 0.5], ["O", "2f", 0, 0.5, 0], ["O", "2h", 0.5, 0.5, 0.134], ["O", "2h", 0.5, 0.5, 0.3779], ["O", "4i", 0, 0.5, 0.2555]], "relaxed_in": "r²SCAN", "starting_structure": "a calculated one from the Materials Project", "slab": {"atoms": 40, "thickness_A": 31.6, "surface_cell": {"a": 3.98, "b": 3.98, "gamma": 90.0}}}, "ground_state": {"method": "r²SCAN", "program": "dft", "energy_above_hull_meV_per_atom": 34, "magnetic_order": "none"}, "notes_on_the_results": {"notes": ["Relaxed in a learned potential, the crystal itself gains a little by distorting, which may have lowered this surface energy by up to 0.06 J/m².", "Another cut of this face gives 1.09 J/m², as the mean of its two sides.", "The remaining notes are on the crystal's structure and ground state.", "Another structure of this formula, one from the Materials Project in space group Pmmm, lies 8 meV per atom below the crystal."]}, "run_times": {"this_property": ["The learned potential PET-OMat, first guess at the structure, which DFT may not use (20 atoms): 13 s on 4 vCPUs (AMD EPYC).", "The learned potential PET-OMat, screening and relaxations of candidate slabs, 3 runs (at most 128 atoms): from 2.0 min (1 face) to 13 min (14 faces) on 16 vCPUs (AMD EPYC), summing to 21 min.", "r²SCAN single point, 12 runs: from 16 s (20 atoms, 72 k-points) to 66 s (40 atoms, 36 k-points, cell with vacuum) on 4 vCPUs (Intel Xeon), summing to 7.3 min.", "r²SCAN single point, 10 runs: from 9 s (40 atoms, 42 k-points) to 2.8 min (200 atoms, 6 k-points, cell with vacuum) on 16 vCPUs (AMD EPYC), summing to 12 min.", "r²SCAN relaxation in a fixed cell, 2 runs (20 atoms, 25 k-points, cell with vacuum): 24 s (5 steps) and 27 s (6 steps) on 4 vCPUs (Intel Xeon).", "r²SCAN relaxation in a fixed cell, 8 runs (cell with vacuum): from 13 s (40 atoms, 25 k-points, 6 steps) to 3.8 min (200 atoms, 3 k-points, 13 steps) on 16 vCPUs, summing to 9.4 min.", "r²SCAN single point with band energies, 5 runs (cell with vacuum): from 19 s (40 atoms, 36 k-points, bands at 23 k-points) to 6.3 min (200 atoms, 6 k-points, bands at 17 k-points) on 16 vCPUs (AMD EPYC), summing to 11 min.", "r²SCAN single point with band energies (20 atoms, 36 k-points, bands at 1 k-point): 11 s on 4 vCPUs (Intel Xeon).", "HSE06 single point with band energies (20 atoms, 36 k-points, bands at 1 k-point): 8 s on 16 vCPUs (AMD EPYC).", "HSE06 single point, 3 runs (cell with vacuum): from 16 s (20 atoms, 16 k-points) to 84 s (60 atoms, 4 k-points) on 16 vCPUs (AMD EPYC), summing to 2.1 min.", "Together these used 15 vCPU-hours.", "These runs were for 5 cuts of its faces together."]}}